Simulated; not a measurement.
{"formula": "YAgIn", "space_group": "Pnma", "property": "Bader charges", "method": {"name": "r²SCAN, with Bader's analysis of the density", "program": "our DFT code", "known_error": "In our tests on over 100 crystals, our DFT code's and VASP's mean charges of an element differed by 0.01 e in the median, and by about 0.3 e at most, in perchlorates, where our DFT code's match a calculation with all the electrons."}, "notes": ["A Bader charge is not an oxidation state: in a salt it's usually smaller, and in an alloy it also counts how the atoms share the space.", "Our own script averages the atoms' charges, and gives any maximum of the density on a bond between two like atoms of a non-metal or metalloid to those atoms.", "Electrons between the atoms, as in an electride, count as an atom's unless the density has a maximum there."], "values": {"mean_charges_e": {"Y": 1.66, "Ag": -1.05, "In": -0.61}, "mean_basin_volumes_Å3": {"Y": 17.4, "Ag": 26.1, "In": 27.1}}, "structure": {"cell": {"a": 7.284, "b": 4.75, "c": 8.17}, "sites": [["Y", "4c", 0.0053, 0.25, 0.2194], ["Ag", "4c", 0.2899, 0.25, 0.9164], ["In", "4c", 0.2073, 0.25, 0.5858]], "relaxed_in": "r²SCAN", "starting_structure": "a calculated one from the Alexandria database"}, "ground_state": {"method": "r²SCAN", "program": "our DFT code", "energy_above_hull_meV_per_atom": 14, "magnetic_order": "none"}, "notes_on_the_results": {"notes": ["The remaining notes are on the crystal's structure and ground state.", "The crystal lies 14 meV per atom above another structure of this formula, one built by analogy with a form of YAuIn, in space group P-62m."]}, "run_times": {"this_property": ["Our DFT code, r²SCAN single point with Bader charges (12 atoms, 320 k-points): 18 s on 16 vCPUs (Intel Xeon)."]}}